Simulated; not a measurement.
{"formula": "BaCaAuN", "space_group": "Cmcm", "property": "spin–orbit splittings at the band edges", "method": {"name": "r²SCAN with spin–orbit coupling", "program": "dft", "known_error": "In our tests on 11 semiconductors with no atom heavier than tellurium, r²SCAN's split-off energies were typically 5% under the measured ones (in Carrier and Wei, arXiv:cond-mat/0403409), while its gaps are usually too narrow, and its spin splittings have had only one test against measurement (Sakano et al., arXiv:1205.3005)."}, "notes": ["The bands, and so the gap, were made self-consistent with spin–orbit coupling, with no atom moved.", "The crystal has an inversion, which with time reversal keeps every level twofold, so no band's spins are split.", "Coordinates of k are in the reciprocal axes of the conventional cell.", "The remaining notes are on the crystal's structure and ground state.", "The ground state's two gaps alone don't show whether spin–orbit coupling has inverted the bands."], "caution": "The crystal's structure or ground state is in some doubt; see the notes after the results.", "values": {"r²SCAN_gap_without_the_coupling_eV": 0.12, "r²SCAN_gap_with_the_coupling_eV": 0.17, "valence_top_at": "near k = (0.49, 0.01, 0)", "conduction_bottom_at": "near k = (0.51, 0.01, 0)", "valence_spin_splitting_meV": 0, "valence_spin_splitting_coefficient_α_eV_Å": 0, "conduction_spin_splitting_meV": 0, "conduction_spin_splitting_coefficient_α_eV_Å": 0}, "structure": {"cell": {"a": 3.842, "b": 19.836, "c": 4.98}, "sites": [["Ba", "4c", 0, 0.1056, 0.25], ["Ca", "4c", 0, 0.2778, 0.25], ["Au", "4c", 0, 0.4584, 0.25], ["N", "4c", 0, 0.7023, 0.25]], "relaxed_in": "r²SCAN", "starting_structure": "a calculated one, made by putting other elements into a structure from the Materials Project or the Crystallography Open Database and relaxing it with the learned potential PET-OMat"}, "ground_state": {"method": "r²SCAN", "program": "dft", "energy_above_hull_meV_per_atom": 0, "magnetic_order": "none"}, "notes_on_the_results": {"notes": ["Without the coupling, neither edge is a threefold level that lies clear of the other bands, so no split-off energy is given.", "The remaining notes are on the crystal's structure and ground state.", "In r²SCAN, a gap as narrow as this crystal's is often half the real one, or less."]}, "run_times": {"this_property": ["r²SCAN+SOC single point with band energies (8 atoms, 80 k-points, with a search for the band edges over many further k-points): 7 s on 16 vCPUs (AMD EPYC)."]}}